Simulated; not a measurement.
{"formula": "ScHO", "space_group": "F-43m", "property": "relaxed structure and formation energy", "method": {"name": "r²SCAN", "program": "dft", "known_error": "On oxides and halides in our tests, it missed measured formation enthalpies by 0.07 eV per atom and volumes by 1% on average. Its competing phases and elements may have used any of our builds. Put on one zero, their energies agreed within 0.13 meV per atom in nine of ten, but about one magnetic run in fifty ended in another state."}, "notes": ["A learned potential took the relaxation's first steps, and DFT finished it. No distortion of lower symmetry was looked for, except any that an order of spins or orbitals brings, so the crystal may be unstable against one.", "The hull is built from a list of measured and predicted phases of these elements, in the same method. Most of those were relaxed by a learned potential and then loosely by DFT, which in a few left the potential's cell as it was.", "In our tests the cohesive energies of 22 transition metals missed by 0.4 eV per atom on average, and a compound carries its elements' errors in proportion.", "The formation energy leaves out zero-point energy, which matters with so much hydrogen.", "The formation energy is relative to hcp Sc (ferromagnetic in r²SCAN, unlike the real metal; the moments lower that metal by about 40 meV per Sc atom), O₂ molecules and H₂ molecules.", "Our list of phases has no other structure of this formula, so none was compared.", "The gap in r²SCAN is typically 20 to 30% too narrow, by our tests."], "structure": {"cell": {"a": 4.893}, "sites": [["Sc", "4a", 0, 0, 0], ["O", "4c", 0.25, 0.25, 0.25], ["H", "4d", 0.75, 0.75, 0.75]], "relaxed_in": "r²SCAN", "before_relaxation": {"source": "a calculated one from the Alexandria database", "space_group": "F-43m", "cell": {"a": 4.926}, "sites": [["Sc", "4a", 0, 0, 0], ["O", "4c", 0.25, 0.25, 0.25], ["H", "4d", 0.75, 0.75, 0.75]]}}, "values": {"formation_energy_eV_per_atom": -2.386, "energy_above_hull_meV_per_atom": 25, "cohesive_energy_eV_per_atom": 5.45, "band_gap_eV": 3.36, "gap_is_direct": false, "least_direct_gap_eV": 3.92, "density_g_per_cm3": 3.51, "volume_Å3_per_atom": 9.76, "magnetic_order": "none", "dimensions_of_bonding": 3, "is_polar": false, "nearest_neighbours_Å": {"Sc–H": 2.12, "Sc–O": 2.12}, "neighbours": {"Sc": "4 O at 2.12 Å and 4 H at 2.12 Å [ScO₄H₄ cube]", "O": "4 Sc at 2.12 Å", "H": "4 Sc at 2.12 Å"}, "shortest_distances_of_other_pairs_Å": {"Sc–Sc": 3.46}, "lowest_mixture_of_other_formulas": [{"formula": "Sc2O3", "space_group": "Ia-3", "share_of_atoms": 0.556, "formation_energy_eV_per_atom": -3.857, "structure_is_from": "the Materials Project"}, {"formula": "ScH3", "space_group": "P6_3cm", "share_of_atoms": 0.444, "formation_energy_eV_per_atom": -0.602, "structure_is_by_analogy": true}], "energy_above_that_mixture_meV_per_atom": 25}, "notes_on_the_results": {"notes": ["Through its 4 O and 4 H, Sc shares edges with 12 Sc.", "The relaxed crystal is itself among the listed phases, one from Alexandria.", "No moments survive from a start with parallel spins.", "The band gap is indirect, from a point near k = (0.39, 0.39, 0.39) to a point near k = (0.47, 0, 0). The least direct gap lies at a point near k = (0.46, 0.32, 0.03). Here k is in the reciprocal axes of the conventional cell."]}, "run_times": {"relaxation_and_ground_state": ["The learned potential PET-MAD, first guess at the structure, which DFT may not use (3 atoms): 11 s on 4 vCPUs (Intel Xeon).", "r²SCAN single point, 2 runs (3 atoms): 4 s (11×11×11 k-mesh) and 6 s (7×7×7 k-mesh, spin-polarised) on 4 vCPUs (Intel Xeon).", "r²SCAN relaxation (3 atoms, 7×7×7 k-mesh, 4 steps): 7 s on 4 vCPUs (Intel Xeon).", "r²SCAN single point with band energies, 4 runs (3 atoms, 7×7×7 k-mesh): from 4 s (bands at 74 k-points) to 5 s (bands at 30 k-points) on 4 vCPUs (Intel Xeon), summing to 19 s.", "Together these used 3.1 vCPU-minutes."]}}